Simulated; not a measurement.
{"formula": "Ca3HfZr2N6", "space_group": "C2/m", "property": "point defect", "of": {"defect": "Ca on Zr's site"}, "method": {"name": "r²SCAN supercell at one k-point, searched from several starting structures in PBEsol, relaxed in VASP, given its energies by single points in our DFT code, corrected for its size, and set against HSE06's band edges", "program": "VASP 6.6.1 for the supercells' structures, with our DFT code for their energies, our DFT code for the band edges and the permittivity, and pydefect 0.10.1 for the correction", "known_error": "This sort of defect wasn't checked systematically, but donors' levels deeper than 0.1 eV were 0.4 eV from measured ones on average, and anion vacancies' 0.6 eV; formation energies were 0.5 eV off for Schottky and Frenkel pairs, nearly all in halides, and a like calculation of neutral oxygen vacancies was 0.8 eV off. All those tests but the oxygen vacancies' had VASP's energies for the supercells, and not our DFT code's. The cells weren't relaxed again in our DFT code, which would usually change the energies only slightly."}, "notes": ["Charges from 0 to −2 were calculated, in a supercell of 72 atoms whose images lie 9.9 Å apart. There, at one mean-value k-point, away from Γ, VASP relaxed eight defect structures with PBEsol, and then, with r²SCAN, the best at each charge that the defect held. A relaxation stops, often at its first step in the second functional, once it is predicted to gain under 4 meV more in the first or 8 meV in the second, and that gain is counted. One that runs out of steps may have up to 50 meV left. The size correction (after Kumagai and Oba) uses a static permittivity of 29 to 93 by axis.", "Only the nearest neighbours are listed, so longer bonds may be left out."], "values": {"host_band_gap_eV": 1.41, "stable_charges": [0, -1, -2], "further_charges_may_be_stable": true, "transition_levels": [{"charges": "0/-1", "above_valence_band_eV": 0.0, "below_conduction_band_eV": 1.41, "kind": "shallow acceptor"}, {"charges": "-1/-2", "above_valence_band_eV": 0.01, "below_conduction_band_eV": 1.41, "kind": "shallow acceptor"}], "formation_energy_with_fermi_level_at_valence_band_top_eV": {"0": 2.62, "-1": 2.63, "-2": 2.63}, "formation_energy_with_fermi_level_in_mid_gap_eV": 1.22, "growth_for_these_energies": {"favours_the_defect": "most", "chemical_potentials_from_elements_at_0_K_eV": {"Ca": -0.95, "Zr": -4.06}, "in_equilibrium_with": ["N₂ gas at 1000 K and 1 bar", "solid CaHfN₂ from the Materials Project", "solid CaZrN₂ from the Materials Project", "solid Ca₄HfN₄ from the Materials Project"]}, "opposite_growth": {"chemical_potentials_from_elements_at_0_K_eV": {"Ca": 0.0, "Zr": -0.83}, "in_equilibrium_with": ["solid CaZrN₂ from the Materials Project", "solid CaZr₂N₃ from our own calculations"], "adds_to_formation_energy_eV": 2.28}}, "structure": {"cell": {"a": 14.691, "b": 3.3, "c": 6.767, "beta": 105.31}, "sites": [["Ca", "2a", 0, 0, 0], ["Ca", "4i", 0.3335, 0, 0.6664], ["Hf", "2c", 0, 0, 0.5], ["Zr", "4i", 0.3337, 0, 0.1672], ["N", "4i", 0.1578, 0, 0.6016], ["N", "4i", 0.1744, 0, 0.0638], ["N", "4i", 0.4927, 0, 0.2718]], "relaxed_in": "r²SCAN", "starting_structure": "a calculated one from the Alexandria database"}, "ground_state": {"method": "r²SCAN", "program": "our DFT code", "energy_above_hull_meV_per_atom": 1, "magnetic_order": "none"}, "notes_on_the_results": {"notes": ["Aligned by the mean electrostatic potential, HSE06's valence-band top lies 0.45 eV below r²SCAN's, and its conduction-band bottom 0.12 eV above r²SCAN's, whose gap is 0.85 eV with the supercell's settings. These values leave out spin–orbit coupling, which narrows the ground state's gap by 0.02 eV. Unless it is said below, a deep level stays put while those edges move, so its depth changes by that edge's shift.", "The formation energies and levels are from single points in our DFT code with r²SCAN, at the same k-point, on the structures that VASP relaxed: the perfect cell's and the defect's at charges of 0, −1 and −2. The elements' energies are our DFT code's too, as the chemical potentials are. The structures, the spins, the orbitals that decide which states count and the band masses are VASP's. So are r²SCAN's own gap and band edges above.", "The level (0/−1) is shallow: no deeper state of its hole was found by a search that began in PBEsol, and a hydrogen-like model with a calculated band mass of 0.53 free-electron masses binds it by under 0.01 eV. The level (−1/−2) is shallow: no deeper state of its hole was found by a search that began in PBEsol, and a hydrogen-like model with a calculated band mass of 0.53 free-electron masses binds it by under 0.01 eV.", "At a charge of −2, it has 6 N at 2.40 Å, where Zr had 6 N at 2.26 Å.", "No run was made at a positive charge, since the search stops where PBEsol shows no level of the defect's own for more holes, so such a state isn't ruled out.", "N₂ is taken as no richer than at 1000 K and 1 bar, and all else is at 0 K. With the Fermi level less than 0.09 eV below the conduction-band bottom its energy is below zero, so it would form until it had pushed the Fermi level back.", "The remaining notes are on the crystal's structure and ground state.", "At its size, the gap in r²SCAN is typically 20 to 40% too narrow, by our tests, and can be under half the real one."]}, "run_times": {"this_property": ["Our DFT code, r²SCAN single point (12 atoms, 64 k-points): 11 s on 4 vCPUs (AMD EPYC).", "Our DFT code, HSE06 single point with band energies (12 atoms, 96 k-points, bands at 2 k-points): 52 min on 16 vCPUs (AMD EPYC).", "Our DFT code, r²SCAN single point with band energies (12 atoms, 135 k-points, bands at 4 k-points): 20 s on 4 vCPUs (Intel Xeon).", "Our DFT code, r²SCAN DFPT Γ-point phonons, permittivity and Born charges with their ground state (12 atoms, 160 k-points, further k-points of its own for the field's response): 89 s on 16 vCPUs (AMD EPYC).", "pydefect, finite-size charge corrections, 8 runs: 2 to 3 s each on 4 vCPUs, summing to 19 s.", "Our DFT code, r²SCAN single point, 4 runs (72 atoms, 1 k-point): from 37 s to 78 s on 4 vCPUs (Intel Xeon), summing to 3.7 min.", "Its runs, timed or not, include those on the perfect crystal, and any on an element, but not those behind its hull of competing phases."]}}